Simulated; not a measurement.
{"formula": "Ba2Zn(BO3)2", "space_group": "R-3m", "property": "band gap under pressure", "method": {"name": "r²SCAN, from cells of slightly less and more volume with the shape and atoms relaxed, at 0 K", "program": "dft", "known_error": "In our tests of r²SCAN on nine mostly stiff crystals without moments, the gap's dE/d ln V was on average 1.0 eV from the measured one and its dE/dP 7 meV per GPa, though a soft crystal's error per GPa can be many times that."}, "notes": ["The remaining notes are on the crystal's structure and ground state.", "The gap in r²SCAN is typically 20 to 30% too narrow, by our tests."], "caution": "Some of these results are doubtful; see the notes after them.", "values": {"gap_slope_with_pressure_meV_per_GPa": 52.5, "gap_slope_with_log_volume_eV": -4.84, "least_direct_gap_slope_with_log_volume_eV": -4.84, "hydrostatic_bulk_modulus_GPa": 92.1}, "structure": {"cell": {"a": 5.361, "c": 16.569}, "sites": [["Ba", "6c", 0, 0, 0.2239], ["Zn", "3a", 0, 0, 0], ["B", "6c", 0, 0, 0.4107], ["O", "18h", 0.1493, 0.8507, 0.5893]], "relaxed_in": "r²SCAN", "starting_structure": "a calculated one from the Open Quantum Materials Database"}, "ground_state": {"method": "r²SCAN", "program": "dft", "energy_above_hull_meV_per_atom": 22, "band_gap_eV": 4.5, "magnetic_order": "none"}, "notes_on_the_results": {"notes": ["With 2% less and more volume (steps of 0.02 in ln V), and the shape and atoms relaxed, the pressure changes by +1.95 and −1.74 GPa, which is a bulk modulus of 92.1 GPa. Each 1% of volume changes a by 0.16% and c by 0.69%.", "The r²SCAN gap changes by +95 meV when squeezed and by −99 meV when stretched, so dE/d ln V is −4.84 eV and dE/dP is 52.5 meV per GPa.", "The gap stays direct, so the least direct gap has nearly the same slope.", "In this method a strain lowers the structure's energy, so it is mechanically unstable, and these results are for it with its symmetry kept.", "The remaining notes are on the crystal's structure and ground state.", "The crystal lies 22 meV per atom above another structure of this formula, in space group Pca2_1."]}, "run_times": {"this_property": ["r²SCAN relaxation in a fixed cell, 5 runs (11 atoms, 320 k-points): from 6 s (2 steps) to 10 s (5 steps) on 16 vCPUs (AMD EPYC), summing to 38 s.", "r²SCAN single point with band energies, 3 runs (11 atoms, 108 k-points, bands at 39 k-points): 8 to 9 s each on 4 vCPUs (AMD EPYC), summing to 25 s.", "Together these used 12 vCPU-minutes."]}}